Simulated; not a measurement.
{"material": "ZnO/Cd₀.₁₈₇₅Zn₀.₈₁₂₅O on Mg₀.₃₁₂₅Zn₀.₆₈₇₅O(0001)", "family": "junctions of wurtzite nitrides and oxides", "design": {"substrate": "Mg0.3125Zn0.6875O", "face": "0001", "first": "ZnO", "second": "Cd0.1875Zn0.8125O"}, "junction": "ZnO/Cd₀.₁₈₇₅Zn₀.₈₁₂₅O on Mg₀.₃₁₂₅Zn₀.₆₈₇₅O(0001)", "substrate": "Mg0.3125Zn0.6875O", "face": "0001", "method": "VASP. Each layer is strained to the substrate's lattice and relaxed in r²SCAN+rVV10. Its band edges are HSE06's, plus the shift that spin–orbit coupling gives the valence edge in r²SCAN. A superlattice of the two, relaxed in r²SCAN, lines them up. An alloy's conduction edge is the centre of its lowest unfolded valley.", "check_against_measurements": {"summary": "Against ten measured wurtzite junctions, all with GaN or ZnO as one side, changes in the barrier for holes were worse than predicting none. That comes from ScAlN on GaN, which missed a second-hand value (Jin et al., 2020, as quoted by Lonergan et al., 2026) by 0.79 eV. Our DFT code gives the same barrier within 0.01, and the cause is unchecked. Scandium was left out of these rules after that was seen. The other nine missed by 0.07 on average, where their measured barriers average only 0.11 and none is over 0.25, so they miss the bar too. Of four barriers for electrons, two came out at about half the measured value, and one at over twice it. Larger barriers are unchecked, and the gaps weren't scored.", "properties": {"barrier for electrons": {"bar": "missed, with only four measured junctions against the six needed, which were 0.18 eV off on barriers that average 0.33", "least_change_taken_as_resolved": "0.35 eV"}, "barrier for holes": {"bar": "missed, with an error in a change of 0.25 eV, or 0.09 without one junction with scandium, where predicting no change has 0.17 and the bar is half of that", "least_change_taken_as_resolved": "0.35 eV"}}, "failed": {"barrier for holes, counting one junction with scandium, which was then left out of the family": "an error in a change of 0.25 eV, against a bar of 0.09 and 0.17 for predicting no change"}}, "limits": "The atoms are at rest and the interfaces abrupt. Each layer is taken as coherent and uniform, whether or not it could be grown so. This method's gaps are mostly too small, by up to about 0.3 eV in cubic III–V compounds, 0.5 in cubic II–VI ones and 0.9 in ZnO, so it can close a narrow gap that is really open. On this polar face the layers' polarisation gives them fields. The barriers are the steps at the interfaces, without those. An alloy's small cell can split its top valence bands without any strain, which lifts its valence edge. The small cell also mixes the valleys, so the conduction edge can lie 0.3 eV above the cell's lowest level, and is then uncertain by about 0.1. The line-up is the mean over two cuts of the alloy's cell, of which the first is shown.", "definition": "A barrier is the step in energy that a carrier meets in passing from the first layer into the second, as the mean of the superlattice's two interfaces. For electrons it is the second layer's conduction edge less the first's, and for holes the first layer's valence edge less the second's.", "barriers_eV": {"HSE06": {"electrons": -0.458, "holes": -0.106}, "HSE06 with spin–orbit coupling": {"electrons": -0.458, "holes": -0.098}}, "alignment_as_calculated": "of type I, with both carriers in the second layer, though its smaller barrier is near enough to zero for the method's error to change the type", "fields_along_0001_in_the_superlattices_layers_MV_per_cm": [4.0, -2.9], "first_layer": {"material": "ZnO", "cell": "four atoms", "unstrained_a_by_Vegards_law_A": 3.228, "mean_strain_in_plane_percent": 0.06, "strain_along_growth_axis_percent": -0.09, "mean_tensile_stress_in_plane_GPa": 0.0, "mean_bond_lengths_A": {"Zn–O": 1.97}, "band_gap_eV": {"HSE06": 2.492, "HSE06 with spin–orbit coupling": 2.472}, "HSE06_valleys_above_conduction_edge_eV": {"Γ": [0.0], "U": [4.82, 4.82, 4.82], "M": [5.34, 5.34, 5.34], "K": [6.87]}, "r2SCAN_splitting_of_top_two_valence_bands_eV": 0.036, "structure_before_relaxing": {"cell_A": [[3.23, 0.0, 0.0], [-1.615, 2.797, 0.0], [0.0, 0.0, 5.212]], "symbols": ["Zn", "O", "Zn", "O"], "positions_A": [[0.0, 1.865, 1.303], [0.0, 1.865, 3.258], [1.615, 0.932, 3.909], [1.615, 0.932, 0.652]]}, "structure_after_relaxing": {"cell_A": [[3.23, 0.0, 0.0], [-1.615, 2.797, 0.0], [0.0, 0.0, 5.209]], "symbols": ["Zn", "O", "Zn", "O"], "positions_A": [[0.0, 1.865, 1.291], [-0.0, 1.865, 3.267], [1.615, 0.932, 3.896], [1.615, 0.932, 0.662]]}}, "second_layer": {"material": "Cd0.1875Zn0.8125O", "cell": "one special quasirandom structure of 32 atoms", "unstrained_a_by_Vegards_law_A": 3.297, "mean_strain_in_plane_percent": -2.03, "strain_along_growth_axis_percent": 2.08, "mean_tensile_stress_in_plane_GPa": -3.6, "mean_bond_lengths_A": {"Cd–O": 2.157, "Zn–O": 1.968}, "band_gap_eV": {"HSE06": 1.928, "HSE06 with spin–orbit coupling": 1.916}, "HSE06_valleys_above_conduction_edge_eV": {"Γ": [0.0], "U": [4.73, 4.74, 4.73], "M": [5.18, 5.23, 5.18], "K": [6.38]}, "r2SCAN_splitting_of_top_two_valence_bands_by_strain_and_the_cells_low_symmetry_eV": 0.026, "structure_before_relaxing": {"cell_A": [[6.46, 0.0, 0.0], [-3.23, 5.595, 0.0], [0.0, 0.0, 10.792]], "symbols": ["Cd", "O", "Zn", "O", "Zn", "O", "Zn", "O", "Zn", "O", "Zn", "O", "Zn", "O", "Zn", "O", "Cd", "O", "Zn", "O", "Zn", "O", "Zn", "O", "Zn", "O", "Cd", "O", "Zn", "O", "Zn", "O"], "positions_A": [[0.0, 1.865, 1.349], [0.0, 1.865, 3.373], [1.615, 0.932, 4.047], [1.615, 0.932, 0.675], [0.0, 1.865, 6.745], [0.0, 1.865, 8.769], [1.615, 0.932, 9.443], [1.615, 0.932, 6.071], [-1.615, 4.662, 1.349], [-1.615, 4.662, 3.373], [0.0, 3.73, 4.047], [0.0, 3.73, 0.675], [-1.615, 4.662, 6.745], [-1.615, 4.662, 8.769], [0.0, 3.73, 9.443], [0.0, 3.73, 6.071], [3.23, 1.865, 1.349], [3.23, 1.865, 3.373], [4.845, 0.932, 4.047], [4.845, 0.932, 0.675], [3.23, 1.865, 6.745], [3.23, 1.865, 8.769], [4.845, 0.932, 9.443], [4.845, 0.932, 6.071], [1.615, 4.662, 1.349], [1.615, 4.662, 3.373], [3.23, 3.73, 4.047], [3.23, 3.73, 0.675], [1.615, 4.662, 6.745], [1.615, 4.662, 8.769], [3.23, 3.73, 9.443], [3.23, 3.73, 6.071]]}, "structure_after_relaxing": {"cell_A": [[6.46, 0.0, 0.0], [-3.23, 5.595, 0.0], [0.0, 0.0, 10.882]], "symbols": ["Cd", "O", "Zn", "O", "Zn", "O", "Zn", "O", "Zn", "O", "Zn", "O", "Zn", "O", "Zn", "O", "Cd", "O", "Zn", "O", "Zn", "O", "Zn", "O", "Zn", "O", "Cd", "O", "Zn", "O", "Zn", "O"], "positions_A": [[0.0, 1.85, 1.497], [0.0, 1.871, 3.668], [1.622, 0.891, 4.204], [1.588, 0.829, 0.468], [0.0, 1.881, 6.778], [-0.0, 1.884, 8.751], [1.598, 0.929, 9.42], [1.617, 0.904, 6.172], [-1.599, 4.673, 1.284], [-1.5, 4.75, 3.266], [0.0, 3.795, 4.114], [0.0, 3.809, 0.575], [-1.586, 4.648, 6.873], [-1.604, 4.642, 8.821], [-0.0, 3.717, 9.505], [-0.0, 3.75, 6.093], [3.23, 1.845, 1.402], [3.23, 1.756, 3.56], [4.838, 0.891, 4.204], [4.872, 0.829, 0.468], [3.23, 1.832, 6.858], [3.23, 1.87, 8.825], [4.862, 0.929, 9.42], [4.843, 0.904, 6.172], [1.599, 4.673, 1.284], [1.5, 4.75, 3.266], [3.23, 3.814, 4.175], [3.23, 3.845, 0.586], [1.586, 4.648, 6.873], [1.603, 4.642, 8.821], [3.23, 3.739, 9.492], [3.23, 3.722, 6.332]]}}, "superlattice_before_relaxing": {"cell_A": [[6.46, 0.0, 0.0], [-3.23, 5.595, 0.0], [0.0, 0.0, 31.95]], "symbols": ["Zn", "O", "Zn", "O", "Zn", "O", "Zn", "O", "Zn", "O", "Zn", "O", "Zn", "O", "Zn", "O", "Zn", "O", "Zn", "O", "Zn", "O", "Zn", "O", "Zn", "O", "Zn", "O", "Zn", "O", "Zn", "O", "Zn", "O", "Zn", "O", "Zn", "O", "Zn", "O", "Zn", "O", "Zn", "O", "Zn", "O", "Zn", "O", "Cd", "O", "Zn", "O", "Zn", "O", "Zn", "O", "Zn", "O", "Zn", "O", "Zn", "O", "Zn", "O", "Cd", "O", "Zn", "O", "Zn", "O", "Zn", "O", "Zn", "O", "Cd", "O", "Zn", "O", "Zn", "O", "Cd", "O", "Zn", "O", "Zn", "O", "Zn", "O", "Cd", "O", "Zn", "O", "Zn", "O", "Cd", "O"], "positions_A": [[0.0, 1.865, 1.291], [-0.0, 1.865, 3.267], [1.615, 0.932, 3.896], [1.615, 0.932, 0.662], [0.0, 1.865, 6.5], [-0.0, 1.865, 8.476], [1.615, 0.932, 9.105], [1.615, 0.932, 5.872], [0.0, 1.865, 11.709], [-0.0, 1.865, 13.685], [1.615, 0.932, 14.314], [1.615, 0.932, 11.081], [-1.615, 4.662, 1.291], [-1.615, 4.662, 3.267], [-0.0, 3.73, 3.896], [0.0, 3.73, 0.662], [-1.615, 4.662, 6.5], [-1.615, 4.662, 8.476], [-0.0, 3.73, 9.105], [0.0, 3.73, 5.872], [-1.615, 4.662, 11.709], [-1.615, 4.662, 13.685], [-0.0, 3.73, 14.314], [0.0, 3.73, 11.081], [3.23, 1.865, 1.291], [3.23, 1.865, 3.267], [4.845, 0.932, 3.896], [4.845, 0.932, 0.662], [3.23, 1.865, 6.5], [3.23, 1.865, 8.476], [4.845, 0.932, 9.105], [4.845, 0.932, 5.872], [3.23, 1.865, 11.709], [3.23, 1.865, 13.685], [4.845, 0.932, 14.314], [4.845, 0.932, 11.081], [1.615, 4.662, 1.291], [1.615, 4.662, 3.267], [3.23, 3.73, 3.896], [3.23, 3.73, 0.662], [1.615, 4.662, 6.5], [1.615, 4.662, 8.476], [3.23, 3.73, 9.105], [3.23, 3.73, 5.872], [1.615, 4.662, 11.709], [1.615, 4.662, 13.685], [3.23, 3.73, 14.314], [3.23, 3.73, 11.081], [0.0, 1.85, 17.125], [0.0, 1.871, 19.296], [1.622, 0.891, 19.831], [1.588, 0.829, 16.096], [0.0, 1.881, 22.406], [-0.0, 1.884, 24.378], [1.598, 0.929, 25.048], [1.617, 0.904, 21.799], [-1.599, 4.673, 16.911], [-1.5, 4.75, 18.893], [0.0, 3.795, 19.741], [0.0, 3.809, 16.203], [-1.586, 4.648, 22.501], [-1.604, 4.642, 24.448], [-0.0, 3.717, 25.133], [-0.0, 3.75, 21.72], [3.23, 1.845, 17.029], [3.23, 1.756, 19.188], [4.838, 0.891, 19.831], [4.872, 0.829, 16.096], [3.23, 1.832, 22.485], [3.23, 1.87, 24.453], [4.862, 0.929, 25.048], [4.843, 0.904, 21.799], [1.599, 4.673, 16.911], [1.5, 4.75, 18.893], [3.23, 3.814, 19.803], [3.23, 3.845, 16.214], [1.586, 4.648, 22.501], [1.603, 4.642, 24.448], [3.23, 3.739, 25.12], [3.23, 3.722, 21.96], [0.0, 1.85, 28.006], [0.0, 1.871, 30.178], [1.622, 0.891, 30.713], [1.588, 0.829, 26.978], [-1.599, 4.673, 27.793], [-1.5, 4.75, 29.775], [0.0, 3.795, 30.623], [0.0, 3.809, 27.085], [3.23, 1.845, 27.911], [3.23, 1.756, 30.07], [4.838, 0.891, 30.713], [4.872, 0.829, 26.978], [1.599, 4.673, 27.793], [1.5, 4.75, 29.775], [3.23, 3.814, 30.685], [3.23, 3.845, 27.096]]}, "superlattice_after_relaxing": {"cell_A": [[6.46, 0.0, 0.0], [-3.23, 5.595, 0.0], [0.0, 0.0, 31.95]], "symbols": ["Zn", "O", "Zn", "O", "Zn", "O", "Zn", "O", "Zn", "O", "Zn", "O", "Zn", "O", "Zn", "O", "Zn", "O", "Zn", "O", "Zn", "O", "Zn", "O", "Zn", "O", "Zn", "O", "Zn", "O", "Zn", "O", "Zn", "O", "Zn", "O", "Zn", "O", "Zn", "O", "Zn", "O", "Zn", "O", "Zn", "O", "Zn", "O", "Cd", "O", "Zn", "O", "Zn", "O", "Zn", "O", "Zn", "O", "Zn", "O", "Zn", "O", "Zn", "O", "Cd", "O", "Zn", "O", "Zn", "O", "Zn", "O", "Zn", "O", "Cd", "O", "Zn", "O", "Zn", "O", "Cd", "O", "Zn", "O", "Zn", "O", "Zn", "O", "Cd", "O", "Zn", "O", "Zn", "O", "Cd", "O"], "positions_A": [[-0.0, 1.884, 1.249], [0.0, 1.858, 3.227], [1.601, 0.927, 3.91], [1.613, 0.906, 0.663], [0.001, 1.833, 6.52], [0.001, 1.835, 8.477], [1.619, 0.906, 9.11], [1.611, 0.909, 5.87], [0.001, 1.862, 11.685], [0.0, 1.884, 13.642], [1.609, 0.927, 14.239], [1.619, 0.919, 11.069], [-1.586, 4.661, 1.363], [-1.603, 4.647, 3.313], [0.0, 3.697, 3.938], [-0.0, 3.759, 0.602], [-1.62, 4.637, 6.5], [-1.616, 4.642, 8.461], [0.001, 3.707, 9.083], [0.001, 3.698, 5.892], [-1.616, 4.64, 11.685], [-1.618, 4.647, 13.639], [-0.0, 3.741, 14.297], [0.001, 3.72, 11.042], [3.23, 1.829, 1.315], [3.23, 1.832, 3.28], [4.859, 0.927, 3.91], [4.847, 0.906, 0.663], [3.231, 1.834, 6.502], [3.231, 1.835, 8.463], [4.842, 0.906, 9.11], [4.851, 0.91, 5.87], [3.231, 1.864, 11.701], [3.23, 1.89, 13.665], [4.851, 0.927, 14.239], [4.842, 0.919, 11.069], [1.586, 4.661, 1.363], [1.603, 4.647, 3.313], [3.23, 3.7, 3.898], [3.23, 3.729, 0.846], [1.621, 4.637, 6.5], [1.617, 4.642, 8.461], [3.231, 3.703, 9.084], [3.231, 3.698, 5.865], [1.617, 4.639, 11.685], [1.618, 4.647, 13.639], [3.23, 3.752, 14.324], [3.231, 3.716, 11.042], [-0.0, 1.862, 17.153], [-0.0, 1.881, 19.329], [1.62, 0.905, 19.86], [1.598, 0.834, 16.168], [-0.0, 1.895, 22.409], [-0.001, 1.901, 24.381], [1.597, 0.947, 25.032], [1.615, 0.915, 21.826], [-1.594, 4.678, 16.956], [-1.495, 4.767, 18.937], [-0.0, 3.801, 19.761], [-0.0, 3.822, 16.254], [-1.587, 4.659, 22.505], [-1.605, 4.661, 24.451], [-0.001, 3.735, 25.108], [-0.0, 3.762, 21.742], [3.23, 1.855, 17.093], [3.23, 1.775, 19.25], [4.84, 0.905, 19.86], [4.862, 0.834, 16.168], [3.23, 1.843, 22.485], [3.23, 1.886, 24.455], [4.862, 0.947, 25.032], [4.844, 0.914, 21.826], [1.594, 4.677, 16.956], [1.495, 4.767, 18.937], [3.23, 3.839, 19.823], [3.23, 3.855, 16.295], [1.586, 4.659, 22.505], [1.603, 4.661, 24.451], [3.229, 3.756, 25.098], [3.23, 3.733, 21.98], [-0.001, 1.867, 27.969], [-0.0, 1.89, 30.139], [1.621, 0.907, 30.647], [1.587, 0.843, 26.961], [-1.6, 4.684, 27.749], [-1.499, 4.765, 29.736], [-0.0, 3.81, 30.57], [-0.001, 3.824, 27.061], [3.229, 1.86, 27.873], [3.23, 1.781, 30.035], [4.838, 0.907, 30.647], [4.872, 0.843, 26.961], [1.599, 4.684, 27.749], [1.498, 4.765, 29.735], [3.23, 3.838, 30.633], [3.23, 3.86, 27.076]]}, "run_times": ["r²SCAN+rVV10 relaxation of a strained layer in VASP, 2 runs (4 to 32 atoms): 112 to 2,248 s each on 16 vCPUs (AMD EPYC).", "r²SCAN and HSE06 levels of a strained layer in VASP, 2 runs (4 to 32 atoms): 494 to 5,851 s each on 16 vCPUs (AMD EPYC).", "r²SCAN levels of a strained layer, without and with spin–orbit coupling, in VASP, 2 runs (4 to 32 atoms): 89 to 1,167 s each on 16 vCPUs (AMD EPYC).", "r²SCAN relaxation of the superlattice in VASP, 3 runs (96 atoms): 2,980 to 5,981 s each on 60 vCPUs (AMD EPYC)."]}